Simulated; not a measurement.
{"formula": "RbLuO2", "space_group": "R-3m", "property": "infrared spectrum", "method": {"name": "r²SCAN, from the harmonic vibrations at Γ and the Born charges", "program": "dft", "known_error": "In our tests of r²SCAN on 200 measured infrared and Raman lines of 41 crystals, half of the frequencies were within 1.6% and nine in ten within 7%, soft ones worst, but no intensity was compared with a measurement."}, "notes": ["By symmetry, the optical modes are A1g + Eg, seen in Raman spectra alone; and 2A2u + 2Eu, seen in infrared spectra alone.", "Only a few kinds of bond are examined in naming a mode's motion, so it may also stretch others.", "The lines are at their harmonic, transverse frequencies. Stability away from Γ wasn't calculated. Intensities are areas, averaged over directions and for a mole of the formula as it's written. A relative one has the largest as 100, and is null where symmetry forbids the line. Brackets give the direction of the field that is absorbed. Only the main shares of the kinetic energy are given.", "The remaining notes are on the crystal's structure and ground state.", "The gap in r²SCAN is typically 20 to 30% too narrow, by our tests."], "values": {"infrared_active_lines": 4, "strongest_line_cm-1": 237, "its_intensity_km_per_mol": 1839, "total_intensity_km_per_mol": 2435, "highest_polar_longitudinal_frequency_cm-1": 501, "lines": [{"frequency_cm-1": 71, "symmetry": "Eu (⊥ c)", "relative_intensity": 0, "raman_active": false, "kinetic_energy": "Rb 70%, Lu 29%"}, {"frequency_cm-1": 149, "symmetry": "A2u (∥ c)", "relative_intensity": 5, "raman_active": false, "kinetic_energy": "Rb 70%, Lu 20%"}, {"frequency_cm-1": 237, "symmetry": "Eu (⊥ c)", "relative_intensity": 100, "raman_active": false, "kinetic_energy": "O 88%", "motion": "stretches Lu–O"}, {"frequency_cm-1": 342, "symmetry": "A2u (∥ c)", "relative_intensity": 27, "raman_active": false, "kinetic_energy": "O 79%, Lu 20%"}, {"frequency_cm-1": 373, "symmetry": "Eg", "relative_intensity": null, "raman_active": true, "kinetic_energy": "O 100%", "motion": "stretches Lu–O"}, {"frequency_cm-1": 498, "symmetry": "A1g", "relative_intensity": null, "raman_active": true, "kinetic_energy": "O 100%"}]}, "structure": {"cell": {"a": 3.4, "c": 19.464}, "sites": [["Rb", "3a", 0, 0, 0], ["Lu", "3b", 0, 0, 0.5], ["O", "6c", 0, 0, 0.2246]], "relaxed_in": "r²SCAN", "starting_structure": "a measured one from the Crystallography Open Database"}, "ground_state": {"method": "r²SCAN", "program": "dft", "energy_above_hull_meV_per_atom": 0, "magnetic_order": "none"}, "notes_on_the_results": {"notes": ["The Born charges, as means over directions and each element's atoms, are 1.30 for Rb, 3.53 for Lu and −2.42 for O. A line's dipole needn't follow from the mean Born charges, since their principal values run from 1.08 to 1.74 for Rb and from 2.42 to 4.09 for Lu."]}, "run_times": {"this_property": ["r²SCAN DFPT Γ-point phonons, permittivity and Born charges with their ground state (4 atoms, 196 k-points, further k-points of its own for the field's response): 21 s on 4 vCPUs (AMD EPYC)."]}}